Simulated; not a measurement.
{"formula": "Pt3Si", "space_group": "Pnma", "property": "Bader charges", "method": {"name": "r²SCAN, with Bader's analysis of the density", "program": "our DFT code", "known_error": "In our tests on over 100 crystals, our DFT code's and VASP's mean charges of an element differed by 0.01 e in the median, and by about 0.3 e at most, in perchlorates, where our DFT code's match a calculation with all the electrons."}, "notes": ["Sites are numbered by element in the order of the structure's list, and are given only where an element's atoms differ by 0.05 e or more.", "A Bader charge is not an oxidation state: in a salt it's usually smaller, and in an alloy it also counts how the atoms share the space.", "Our own script averages the atoms' charges, and gives any maximum of the density on a bond between two like atoms of a non-metal or metalloid to those atoms.", "Electrons between the atoms, as in an electride, count as an atom's unless the density has a maximum there.", "The values leave out spin–orbit coupling."], "structure": {"cell": {"a": 5.655, "b": 7.574, "c": 5.541}, "sites": [["Pt", "4c", 0.0042, 0.25, 0.0795], ["Pt", "8d", 0.1806, 0.0482, 0.6866], ["Si", "4c", 0.4126, 0.25, -0.0022]], "relaxed_in": "r²SCAN", "starting_structure": "a calculated one from the Materials Project"}, "values": {"mean_charges_e": {"Pt": -0.57, "Si": 1.7}, "charges_of_unlike_sites_e": {"Pt1": -0.66, "Pt2": -0.52}, "mean_basin_volumes_Å3": {"Pt": 17.3, "Si": 7.3}}, "ground_state": {"method": "r²SCAN", "program": "our DFT code", "energy_above_hull_meV_per_atom": 72, "magnetic_order": "none"}, "run_times": {"this_property": ["Our DFT code, r²SCAN single point with Bader charges (16 atoms, 392 k-points): 23 s on 16 vCPUs (AMD EPYC)."]}}